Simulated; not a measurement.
{"step": "HI* → H* + I*", "covered_by": "F*, 12 in the cell, or 10.7 a nm²", "face": "Mo(110)", "about": "Part of a network of reactions for the thermal atomic layer deposition of Mo on itself. The slab was cut from the crystal at rev-vdW-DF2's lattice (a = 3.149 Å), and is 6.7 Å thick, with its lowest 50% of atoms held. In rev-vdW-DF2's tests of this slab with Cl, CO and an adatom, a finer k-mesh than the energies' moved an energy of adsorption by up to 0.03 eV (1.5%), a wider cell (where the site was the same) by 0.02 eV (0.8%), and more held layers by 0.02 eV (0.9%), where the percentages are of those energies' mean size. ", "method": "Plane-wave PAW DFT in our DFT code. rev-vdW-DF2 made the structures and vibrations, from starts that learned potentials proposed, and r²SCAN+rVV10, optB88-vdW and RPBE are single points on those structures. optB88-vdW is close kin to rev-vdW-DF2, so their agreement shows little. RPBE has no dispersion, so it binds large fragments too weakly, to the slab and to each other. A star marks what is adsorbed. Energies are electronic, with no zero-point energy unless they say so. PET-MAD ran with D3 dispersion. The slab is Mo64, with its lowest 32 atoms held, in a cell of 1.12 nm² by 22.5 Å, with a dipole correction. Its k-mesh is 2×2 shifted for structures and 3×3 for energies, which are extrapolated from a Gaussian smearing of 0.2 eV. Each energy had a search for lower electronic states. rev-vdW-DF2's also tested for a magnet, and the other methods have spin only where it found one. In a bond or a structure the slab's atoms are marked (s) and the layer's (l), and z is from the slab's highest atom under the layer alone. Atoms count as bonded within 1.22 times the sum of their covalent radii plus 0.1 Å, and hollows of different stacking aren't told apart. Wavenumbers are with the slab held still, so by the reduced mass the stretch of a bond to one of its atoms is too low, by up to about half where that atom is much the lighter. The layer is held still too, so the stretch of a heavy atom's bond to one of its light atoms can be several times too low. The layer's copies are spectators, and whatever the equation names is added to them. Every structure has that same count, which stay whole on the slab but are arranged anew, and its energy is taken against the layer alone, as its own search arranged it, which needn't be the lowest way. What is added can squeeze the spectators into the rest of a small cell, which can cost more than on a wide face at this coverage. Only a metal atom that is added, bare or in a complex, may bond to spectators, and not if one of its ligands is their like. Any other bond to one counts as another species, and so as another step. Whether such a layer would form, or last at a process's temperature, isn't tested here. Each reactant and product is at its lowest found, in a cell of its own with the whole layer.", "the_layer_alone_in_rev-vdW-DF2": {"copies_by_their_bonds": {"F to 3 Mo": 8, "F to 2 Mo": 4}}, "search": "The learned potential PET-MAD began 18 scans and 40 guesses with the bonds half made, tried tops in 32 further arrangements of the spectators, and refined the lowest. A further search put DFT's top on the clean face among the spectators. DFT tried only the lowest few paths, and a lower one may exist. Moves between sites, of the spectators too, are taken to be faster than the step.", "known_errors": ["Against 15 barriers of small molecules on Ru, Rh, Ir and NiAl, derived from measurements (three are those of functionals that match molecular beams, one of them RPBE), the mean absolute error was 0.41 eV (46% of the mean size) in rev-vdW-DF2, 0.50 (55%) in r²SCAN+rVV10, 0.35 (39%) in optB88-vdW and 0.16 (18%) in RPBE. On average rev-vdW-DF2 put the 7 from the gas 0.56 eV (77%) too low, the 5 splittings on the surface 0.29 eV (31%) too low and the 3 recombinations 0.28 eV (22%) too high. In rev-vdW-DF2, 29 differences between them of over 0.2 eV (0.87 on average) were 58% off, and 86% had the right sign. So rev-vdW-DF2 missed our pass mark (0.2 eV and 25%, with differences under 50% off and 85% right in sign). RPBE met it. Trends between faces are barely tested. No measured case had a halogen, a precursor or a large ligand, or was on Mo or a silicide.", "That check is of clean faces. Among spectators only two values were checked, water's binding among O on Ru and CO's barrier to burning among O on Rh (with 0.44 of a layer, against the measured 0.5), and the mean absolute error was 0.18 eV (20% of the mean size) in rev-vdW-DF2, 0.33 (37%) in r²SCAN+rVV10, 0.18 (21%) in optB88-vdW and 0.27 (30%) in RPBE. These are too few for a pass.", "A lower arrangement may exist. A fragment that is no step's reactant has seldom had such a start.", "Of 161 random states and tops on covered faces, a search twice as long from another seed found one lower by over 0.1 eV for 29 (18%), by 1.12 eV at most, and only a higher one for 25. It found one for 1 of the 2 that had none.", "In 14 random cases with no spin in the narrower cells, VASP's r²SCAN+rVV10 gave the saddles' heights over their two ends within 0.008 eV of this program's on average (1.0% of their mean size), and 0.04 eV at worst."], "outcome": "The top is a saddle that was converged on DFT's forces, with a negative curvature along its mode. DFT relaxations from its two sides gave the structures before and after it. Those could stop at 0.05 eV/Å, so either may be a shelf and no true minimum. The saddle's mode hardly changes the reacting I–H distance, so it's mainly another motion, such as a turn, a slide or an approach to the slab.", "top_above_the_reactants_eV": {"covered": {"rev-vdW-DF2": -0.04, "r²SCAN+rVV10": 0.08, "optB88-vdW": -0.01, "RPBE": -0.19, "range": "0.27 eV, of values near zero (0.12 eV without RPBE)"}, "clean": {"rev-vdW-DF2": 0.02, "r²SCAN+rVV10": 0.01, "optB88-vdW": 0.03, "RPBE": 0.04}}, "top_above_the_free_molecule_eV": {"covered": {"rev-vdW-DF2": -0.62, "r²SCAN+rVV10": -0.59, "optB88-vdW": -0.64, "signs": "agree"}, "clean": {"rev-vdW-DF2": -0.89, "r²SCAN+rVV10": -0.99, "optB88-vdW": -0.86, "RPBE": -0.27}}, "top_above_the_products_eV": {"covered": {"rev-vdW-DF2": 2.17, "r²SCAN+rVV10": 2.43, "optB88-vdW": 2.1, "RPBE": 2.04, "range": "0.39 eV, 18% of their mean size (0.33 eV without RPBE)"}, "clean": {"rev-vdW-DF2": 2.46, "r²SCAN+rVV10": 2.68, "optB88-vdW": 2.46, "RPBE": 2.41}}, "reaction_energy_eV": {"covered": {"rev-vdW-DF2": -2.21, "r²SCAN+rVV10": -2.36, "optB88-vdW": -2.11, "RPBE": -2.23, "range": "0.25 eV, 11% of their mean size (0.25 eV without RPBE)", "signs": "agree"}, "clean": {"rev-vdW-DF2": -2.44, "r²SCAN+rVV10": -2.66, "optB88-vdW": -2.44, "RPBE": -2.37}}, "rise_of_the_top_from_the_clean_face_eV": {"rev-vdW-DF2": 0.27, "r²SCAN+rVV10": 0.41, "optB88-vdW": 0.23, "signs": "agree"}, "rates": {"about": "By transition-state theory, at kT/h over the highest in free energy of the top and the two sides, with no tunnelling, diffusion or count of equivalent paths. Where two fragments meet, a constant is per site, and is to be multiplied by both coverages. The adsorbate's atoms vibrate harmonically on a rigid slab, with imaginary modes and those under 50 cm⁻¹ raised to that, which understates the entropy of what is loosely bound. They leave out the layer's own vibrations and the entropy of its arrangements.", "°C": [200, 300, 400], "forward": {"rev-vdW-DF2_zero_point_change_to_the_top_eV": -0.04, "rev-vdW-DF2_prefactor_over_the_top_at_300_°C_per_s": "5.8e+12", "log10_rate_constant_per_s": {"rev-vdW-DF2": [13.0, 13.1, 13.1], "r²SCAN+rVV10": [12.4, 12.5, 12.5], "optB88-vdW": [13.0, 13.1, 13.1], "RPBE": [13.0, 13.1, 13.1], "range": [0.6, 0.6, 0.6], "range_without_RPBE": [0.6, 0.6, 0.6]}}, "backward": {"rev-vdW-DF2_zero_point_change_to_the_top_eV": -0.06, "rev-vdW-DF2_prefactor_over_the_top_at_300_°C_per_s": "4.7e+13", "log10_rate_constant_per_s": {"rev-vdW-DF2": [-9.5, -5.3, -2.3], "r²SCAN+rVV10": [-11.7, -7.2, -4.0], "optB88-vdW": [-8.5, -4.4, -1.6], "RPBE": [-9.7, -5.5, -2.4], "range": [3.2, 2.8, 2.4], "range_without_RPBE": [3.2, 2.8, 2.4]}}, "from_the_gas": {"about": "Of an ideal gas that is trapped at every collision, and then either leaves or takes this step, on 15 sites a nm². It assumes a free way to where the path begins, which may be a ready hole in the layer, so the real chance may be orders of magnitude lower.", "collisions_per_site_and_s_at_10_Pa": [7100.0, 6500.0, 6000.0], "log10_chance_per_collision_if_the_way_in_is_free": {"rev-vdW-DF2": [0.0, 0.0, 0.0], "r²SCAN+rVV10": [0.0, 0.0, 0.0], "optB88-vdW": [0.0, 0.0, 0.0], "RPBE": [-3.6, -3.2, -2.8], "range": [3.6, 3.2, 2.8], "range_without_RPBE": [0.0, 0.0, 0.0]}}}, "in_rev-vdW-DF2": {"apart": {"HI*": "I to 1 Mo", "H*": "H to 3 Mo", "I*": "I to 3 Mo"}, "along_the_path": {"before": {"eV_against_the_top_on_the_structures_mesh": -0.07, "parting_I1–H2_Å": 1.64, "bonded": "I to 1 Mo"}, "top": {"eV_against_the_top_on_the_structures_mesh": 0.0, "parting_I1–H2_Å": 1.68, "bonded": "I to 1 Mo"}, "after": {"eV_against_the_top_on_the_structures_mesh": -1.86, "parting_I1–H2_Å": 2.86, "bonded": "I to 3 Mo; H to 3 Mo"}}, "at_the_top": {"bonds_to_the_slab_Å": {"I1–Mo(s)": [2.9]}, "own_bonds_Å": {"I1–H2": 1.68}, "bader_charge_e": 0.13, "bader_charges_e": {"I1": 0.16, "H2": -0.03}, "work_function_eV": {"the_layer_alone": 5.59, "with_it": 5.28}, "wavenumbers_cm-1": "449i 33 42 82 350 1753", "to_the_nearest_spectators_Å": ["I1–F(l) 3.29", "I1–F(l) 3.41", "I1–F(l) 3.49"], "structure_Å": "I1 0.00 0.00 2.78; H2 0.12 1.62 2.35; Mo(s) -0.19 -0.15 -0.12; F(l) -0.78 -2.95 1.56; F(l) 2.66 1.59 1.34; F(l) -2.66 1.77 1.38"}}, "notes": ["On the clean face, the saddle's mode hardly changes the reacting I–H distance, so it's mainly another motion, such as a turn, a slide or an approach to the slab.", "Where a top lies below the reactants or the products, the barrier is only the rise to the higher of those.", "In RPBE the reactant lies above the free molecule at this structure, so barriers and rates from that state mean little there."], "doubts": ["The barrier to getting through the layer from the gas has no estimate here, and may be what limits this step.", "Some of these results are doubtful; see the notes after them."], "notes_on_the_results": {"doubts": ["In rev-vdW-DF2 2 of 5 starts of HI* didn't stay as they were. The lowest of those became H* + I*, 1.12 eV below the given state, which may be short-lived.", "In rev-vdW-DF2 1 of 5 starts of HI* on the clean face didn't stay as they were. The lowest of those became H* + I*, 2.49 eV below the given state, which may be short-lived."]}, "run_times": ["a search for a fragment's layers with the learned potential PET-MAD (90 atoms): 5,253 s on 16 vCPUs (AMD EPYC).", "anneals by molecular dynamics, and relaxations with a learned potential, and not DFT (76 atoms): 202 s on one shared H100.", "relaxations with a learned potential, and not DFT (76 atoms): 2 s on one shared H100.", "rev-vdW-DF2 relaxation of a slab in our DFT code, 5 runs (76 atoms): 44 to 117 s each on 16 vCPUs (AMD EPYC, Intel Xeon).", "rev-vdW-DF2 single point on a slab in our DFT code, with a search for lower electronic states, 3 runs (76 to 78 atoms): 23 to 606 s each on 16 vCPUs (AMD EPYC, Intel Xeon).", "a search for a fragment's poses with the learned potential PET-MAD (66 atoms): 102 s on 16 vCPUs (AMD EPYC).", "a search for a step's saddles with the learned potential PET-MAD, 3 runs (66 to 78 atoms): 434 to 1,489 s each on 16 vCPUs (AMD EPYC, Intel Xeon).", "a search for a fragment's poses among spectators with the learned potential PET-MAD (78 atoms): 605 s on 16 vCPUs (Intel Xeon).", "rev-vdW-DF2 search for a saddle and its ends in our DFT code, with the learned potential PET-MAD choosing the steps, 4 runs (78 atoms): 485 to 2,469 s each on 16 vCPUs (AMD EPYC, Intel Xeon).", "r²SCAN+rVV10 single point on a slab in our DFT code, with a search for lower electronic states, 2 runs (76 to 78 atoms): 183 to 438 s each on 16 vCPUs (Intel Xeon).", "optB88-vdW single point on a slab in our DFT code, with a search for lower electronic states, 2 runs (76 to 78 atoms): 45 to 84 s each on 16 vCPUs (AMD EPYC, Intel Xeon).", "RPBE single point on a slab in our DFT code, with a search for lower electronic states, 2 runs (76 to 78 atoms): 31 to 41 s each on 16 vCPUs (AMD EPYC).", "rev-vdW-DF2 relaxation of a held top in our DFT code, with the learned potential PET-MAD choosing the steps (78 atoms): 496 s on 16 vCPUs (Intel Xeon).", "rev-vdW-DF2 force constants of an adsorbate by finite differences in our DFT code (78 atoms): 617 s on 16 vCPUs (Intel Xeon)."]}